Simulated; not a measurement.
{"material": "Pmmn Ag₃Sn(001) on Immm Nb₃B₄(001)", "family": "joints between two conductors", "design": {"substrate": "Nb3B4", "film": "Ag3Sn", "fit": 1}, "method": "One abrupt interface between two stoichiometric slabs in vacuum, at 0 K, with the film strained to the substrate. Each crystal was relaxed beforehand in r²SCAN+rVV10 in VASP. The learned potential PET-MAD ranked its faces and endings, and with D3 chose the arrangement, and but for a ferromagnet set the film's thinning and inner displacements and each slab's far face, which DFT holds as they are. r²SCAN+rVV10 in our DFT code (PAW, 480 eV, dipole correction) relaxed up to 6 Å on each side of the interface, and the same atoms of each slab alone, for up to three pairs of endings. The values are those of the pair with the highest work of separation less what its two cuts cost in the potential.", "check_against_measurements": {"summary": "The works were compared with published values for 30 pairs. The 6 pairs of solid elements, whose values rest on estimated surface energies, were 0.27 J/m² off (root mean square), but the 24 of a metal on a carbide, nitride or boride, mostly measured as liquid drops and then raised by 28% (the median by which the solid metals' calculated surface energies exceed their liquids' measured surface tensions), were 1.3 J/m² too high on average, and their differences hardly beat predicting none (1.15 against 1.26 J/m²). The work functions of 41 faces, nearly all of elements, were 0.31 eV off, and 0.11 eV too low on average. Works between other compounds, and the distance, are unchecked. About a fifth of the library was added after this comparison: most of its magnets, ordered alloys and semimetals, every crystal of over 24 atoms, and those with Pr, Nd or a noble gas.", "properties": {"work of separation": {"bar": "missed, with an error in a change of 1.18 J/m², against a bar of 0.45 and 1.44 for predicting no change", "least_change_taken_as_resolved": "1.45 J/m²"}, "contact potential": {"bar": "missed, with an error in a change of 0.41 eV, against a bar of 0.30 and 0.82 for predicting no change", "least_change_taken_as_resolved": "0.45 eV"}}}, "warnings": ["Nothing tests whether the two crystals would react, or whether this interface could be grown. Other faces, endings or oxygen contents can give very different values."], "caution": "Some of these results are doubtful; see the notes after them.", "substrate": {"formula": "Nb3B4", "space_group": "Immm", "lattice_lengths_A": [3.141, 3.298, 14.069], "face": "(001)", "cells_in_the_ending": 1, "outer_planes_before_relaxing": "Nb, B at 0.7 Å, B at 1.7 Å, Nb at 2.6 Å", "bare_work_function_eV": 4.09}, "film": {"formula": "Ag3Sn", "space_group": "Pmmn", "lattice_lengths_A": [4.764, 6.022, 5.165], "face": "(001)", "cells_in_the_ending": 1, "outer_planes_before_relaxing": "AgSn, Ag₂ at 0.9 Å, Ag₂ at 2.6 Å", "bare_work_function_eV": 4.41}, "fit": "2 cells of Ag₃Sn(001) on 6 of Nb₃B₄(001), with [010] along [100], in 62.2 Å² and 132 atoms; the film is strained by +4.3% and +3.9% in the plane and −4.8% along its normal", "values": {"work_of_separation_J_per_m2": 3.05, "shortest_distance_across_A": 2.8, "contact_potential_eV": 0.32}, "standard_errors": {}, "definitions": {"work_of_separation_J_per_m2": "The energy to part the interface into two relaxed slabs, with the film still strained.", "shortest_distance_across_A": "The shortest distance between an atom of the substrate and one of the film.", "contact_potential_eV": "The film's work function less the substrate's, on the bare faces that join."}, "search": ["the learned potential PET-MAD, with D3's dispersion, relaxed 32 placings, and has a work of separation of 2.98 J/m² for this one", "Nb₃B₄ ends, before relaxing and in one cell of its face, in Nb, B at 0.7 Å, B at 1.7 Å, Nb at 2.6 Å", "Ag₃Sn ends, before relaxing and in one cell of its face, in AgSn, Ag₂ at 0.9 Å, Ag₂ at 2.6 Å"], "other_endings": [], "bonding": "shortest distance across 2.80 Å (Sn–B, the film's atom first); contacts within 1.17 times their covalent radii and 0.7 Å of both atoms' shortest: Sn–Nb 12.9 per nm² at 2.88–3.22 Å, Ag–Nb 29.0 per nm² at 2.88–3.23 Å", "structure": {"cell_A": [[6.282, 0.0, 0.0], [0.0, 9.895, 0.0], [0.0, 0.0, 40.32]], "symbols": "Nb B B Nb B B Nb Nb B B Nb B B Nb Nb B B Nb B B Nb Nb B B Nb B B Nb Nb B B Nb B B Nb Nb B B Nb B B Nb Nb B B Nb B B Nb Nb B B Nb B B Nb Nb B B Nb B B Nb Nb B B Nb B B Nb Nb B B Nb B B Nb Nb B B Nb B B Nb Sn Ag Ag Ag Ag Ag Ag Sn Sn Ag Ag Ag Ag Ag Ag Sn Sn Ag Ag Ag Ag Ag Ag Sn Sn Ag Ag Ag Ag Ag Ag Sn Sn Ag Ag Ag Ag Ag Ag Sn Sn Ag Ag Ag Ag Ag Ag Sn", "substrate_atoms": 84, "positions_from_the_learned_potential_A": [[6.28, 1.65, 6.55], [1.57, 3.29, 7.25], [6.28, 3.3, 8.19], [1.57, 1.65, 9.09], [3.14, 3.3, 10.0], [1.57, 0.0, 10.95], [3.14, 1.65, 11.68], [1.57, 3.3, 13.51], [6.28, 1.64, 14.25], [1.57, 1.64, 15.2], [0.0, 9.89, 16.12], [1.57, 1.64, 17.03], [3.14, 1.64, 17.93], [1.57, 0.0, 18.73], [6.28, 4.95, 6.55], [1.57, 6.59, 7.25], [6.28, 6.59, 8.19], [1.57, 4.95, 9.09], [3.14, 6.6, 10.0], [1.57, 3.3, 10.95], [3.14, 4.95, 11.68], [1.57, 6.6, 13.51], [0.0, 4.95, 14.23], [1.57, 4.95, 15.18], [6.28, 3.28, 16.09], [1.57, 4.95, 16.95], [3.14, 4.95, 17.87], [1.57, 3.36, 18.65], [6.28, 8.24, 6.55], [1.57, 9.89, 7.25], [6.28, 9.89, 8.19], [1.57, 8.24, 9.09], [3.14, 9.89, 10.0], [1.57, 6.6, 10.95], [3.14, 8.25, 11.68], [1.57, 9.89, 13.51], [6.28, 8.25, 14.24], [1.57, 8.26, 15.2], [0.0, 6.62, 16.1], [1.57, 8.25, 17.03], [3.14, 8.26, 17.93], [1.57, 6.53, 18.65], [3.14, 1.65, 6.55], [4.71, 3.29, 7.25], [3.14, 3.3, 8.19], [4.71, 1.65, 9.09], [6.28, 3.3, 10.0], [4.71, 0.0, 10.95], [0.0, 1.65, 11.68], [4.71, 3.3, 13.51], [3.14, 1.64, 14.25], [4.71, 1.64, 15.2], [3.14, 9.89, 16.12], [4.71, 1.65, 17.04], [0.0, 1.66, 17.96], [4.72, 9.89, 18.73], [3.14, 4.95, 6.55], [4.71, 6.59, 7.25], [3.14, 6.59, 8.19], [4.71, 4.95, 9.09], [6.28, 6.6, 10.0], [4.71, 3.3, 10.95], [0.0, 4.95, 11.68], [4.71, 6.6, 13.51], [3.14, 4.95, 14.23], [4.71, 4.95, 15.18], [3.14, 3.28, 16.1], [4.71, 4.95, 16.95], [6.28, 4.95, 17.85], [4.72, 3.37, 18.66], [3.14, 8.24, 6.55], [4.71, 9.89, 7.25], [3.14, 9.89, 8.19], [4.71, 8.24, 9.09], [6.28, 9.89, 10.0], [4.71, 6.6, 10.95], [0.0, 8.25, 11.68], [4.71, 9.89, 13.51], [3.14, 8.25, 14.25], [4.71, 8.26, 15.2], [3.14, 6.61, 16.1], [4.71, 8.25, 17.03], [0.0, 8.24, 17.96], [4.72, 6.53, 18.65], [6.24, 4.96, 33.77], [3.1, 4.95, 33.53], [1.47, 2.49, 33.02], [4.73, 2.48, 33.02], [1.47, 4.95, 31.25], [4.73, 4.95, 31.25], [6.24, 2.48, 30.54], [3.1, 2.48, 30.58], [6.24, 4.95, 28.79], [3.1, 4.95, 28.81], [1.53, 2.48, 28.04], [4.68, 2.47, 28.04], [1.54, 4.95, 26.37], [4.67, 4.95, 26.38], [6.24, 2.48, 25.6], [3.1, 2.48, 25.62], [6.23, 4.96, 23.81], [3.07, 4.95, 23.8], [1.53, 2.59, 23.09], [4.68, 2.58, 23.11], [1.22, 4.95, 21.18], [4.64, 4.97, 21.27], [6.28, 2.0, 20.63], [3.14, 2.23, 20.74], [6.24, 0.02, 33.77], [3.1, 0.01, 33.53], [1.47, 7.43, 33.02], [4.73, 7.43, 33.02], [1.47, 0.01, 31.25], [4.73, 0.0, 31.25], [6.24, 7.42, 30.54], [3.1, 7.42, 30.58], [6.24, 0.0, 28.79], [3.1, 0.0, 28.81], [1.53, 7.43, 28.04], [4.68, 7.42, 28.04], [1.54, 0.0, 26.37], [4.67, 0.01, 26.38], [6.24, 7.42, 25.6], [3.1, 7.42, 25.62], [6.26, 0.0, 23.94], [3.12, 0.0, 24.03], [1.54, 7.32, 23.09], [4.68, 7.34, 23.11], [1.62, 0.01, 21.68], [4.64, 0.01, 21.68], [6.28, 7.9, 20.62], [3.14, 7.69, 20.73]], "relaxed_positions_A": [[6.28, 1.65, 6.55], [1.57, 3.29, 7.25], [6.28, 3.3, 8.19], [1.57, 1.65, 9.09], [3.14, 3.3, 10.0], [1.57, 0.0, 10.95], [3.14, 1.65, 11.68], [1.57, 3.3, 13.51], [6.28, 1.64, 14.26], [1.57, 1.64, 15.22], [0.0, 9.89, 16.13], [1.57, 1.65, 17.08], [3.14, 1.64, 17.94], [1.56, -0.0, 18.78], [6.28, 4.95, 6.55], [1.57, 6.59, 7.25], [6.28, 6.59, 8.19], [1.57, 4.95, 9.09], [3.14, 6.6, 10.0], [1.57, 3.3, 10.95], [3.14, 4.95, 11.68], [1.57, 6.6, 13.51], [0.0, 4.95, 14.25], [1.57, 4.95, 15.2], [6.28, 3.29, 16.11], [1.57, 4.95, 17.01], [3.14, 4.95, 17.9], [1.57, 3.35, 18.7], [6.28, 8.24, 6.55], [1.57, 9.89, 7.25], [6.28, 9.89, 8.19], [1.57, 8.24, 9.09], [3.14, 9.89, 10.0], [1.57, 6.6, 10.95], [3.14, 8.25, 11.68], [1.57, 9.89, 13.51], [6.28, 8.25, 14.26], [1.57, 8.25, 15.22], [0.0, 6.6, 16.11], [1.57, 8.24, 17.08], [3.14, 8.25, 17.94], [1.57, 6.54, 18.7], [3.14, 1.65, 6.55], [4.71, 3.29, 7.25], [3.14, 3.3, 8.19], [4.71, 1.65, 9.09], [6.28, 3.3, 10.0], [4.71, 0.0, 10.95], [0.0, 1.65, 11.68], [4.71, 3.3, 13.51], [3.14, 1.64, 14.26], [4.71, 1.64, 15.22], [3.14, 9.89, 16.14], [4.71, 1.65, 17.08], [0.0, 1.65, 17.96], [4.72, 9.89, 18.78], [3.14, 4.95, 6.55], [4.71, 6.59, 7.25], [3.14, 6.59, 8.19], [4.71, 4.95, 9.09], [6.28, 6.6, 10.0], [4.71, 3.3, 10.95], [0.0, 4.95, 11.68], [4.71, 6.6, 13.51], [3.14, 4.95, 14.25], [4.71, 4.95, 15.2], [3.14, 3.29, 16.12], [4.71, 4.95, 17.01], [6.28, 4.95, 17.9], [4.72, 3.35, 18.7], [3.14, 8.24, 6.55], [4.71, 9.89, 7.25], [3.14, 9.89, 8.19], [4.71, 8.24, 9.09], [6.28, 9.89, 10.0], [4.71, 6.6, 10.95], [0.0, 8.25, 11.68], [4.71, 9.89, 13.51], [3.14, 8.25, 14.26], [4.71, 8.25, 15.22], [3.14, 6.6, 16.12], [4.71, 8.24, 17.08], [0.0, 8.24, 17.96], [4.72, 6.54, 18.7], [6.26, 4.96, 33.84], [3.12, 4.96, 33.6], [1.49, 2.49, 33.08], [4.75, 2.48, 33.08], [1.49, 4.95, 31.31], [4.75, 4.95, 31.31], [6.26, 2.48, 30.61], [3.12, 2.48, 30.64], [6.26, 4.95, 28.85], [3.12, 4.95, 28.88], [1.55, 2.48, 28.1], [4.7, 2.47, 28.1], [1.56, 4.95, 26.44], [4.69, 4.95, 26.44], [6.26, 2.48, 25.66], [3.12, 2.48, 25.69], [6.26, 4.95, 23.81], [3.13, 4.95, 23.89], [1.56, 2.63, 23.12], [4.69, 2.61, 23.13], [0.01, 4.95, 20.87], [3.16, 4.95, 20.95], [6.28, 2.04, 20.73], [3.14, 2.02, 20.71], [6.26, 0.02, 33.84], [3.12, 0.01, 33.6], [1.49, 7.43, 33.08], [4.75, 7.43, 33.08], [1.49, 0.01, 31.31], [4.75, 0.0, 31.31], [6.26, 7.42, 30.61], [3.12, 7.43, 30.64], [6.26, 0.0, 28.85], [3.12, 0.0, 28.88], [1.55, 7.43, 28.1], [4.7, 7.42, 28.1], [1.56, 0.0, 26.44], [4.69, 0.01, 26.44], [6.26, 7.43, 25.66], [3.12, 7.43, 25.69], [6.28, 0.0, 24.05], [3.13, 0.01, 24.07], [1.56, 7.27, 23.12], [4.69, 7.29, 23.14], [1.54, -0.0, 21.77], [4.73, -0.0, 21.77], [6.28, 7.86, 20.74], [3.14, 7.87, 20.71]], "largest_force_eV_per_A": 0.033}, "notes_on_the_results": {"warnings": ["The interface has rearranged, moving an atom of Ag in Ag₃Sn by 1.7 Å. The work includes that, and another search could end elsewhere."]}, "run_times": ["structure search with the learned potential PET-MAD and D3 (132 atoms): 158 s on 16 vCPUs (AMD EPYC).", "r²SCAN+rVV10 relaxation of a slab in our DFT code, 3 runs (48 to 132 atoms): 48 to 632 s each on 16 vCPUs (AMD EPYC).", "r²SCAN+rVV10 single point of a slab in our DFT code, 3 runs (48 to 132 atoms): 48 to 435 s each on 16 vCPUs (AMD EPYC)."]}